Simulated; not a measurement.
{"formula": "Rb2NaMnBr6", "space_group": "Fm-3m", "property": "relaxed structure and formation energy", "method": {"name": "r²SCAN+U+rVV10 (U = 1.7 eV on Mn)", "program": "dft", "known_error": "On oxides and halides with a U in our tests, it missed measured formation enthalpies by 0.03 eV per atom and volumes by 2% on average. Its competing phases and elements may have used any of our builds. Put on one zero, their energies agreed within 0.13 meV per atom in nine of ten, but about one magnetic run in fifty ended in another state."}, "notes": ["A learned potential took the relaxation's first steps, and DFT finished it. No distortion of lower symmetry was looked for, except any that an order of spins or orbitals brings, so the crystal may be unstable against one.", "The hull is built from a list of measured and predicted phases of these elements, in the same method. Most of those were relaxed by a learned potential and then loosely by DFT, which in a few left the potential's cell as it was.", "The energies of the metals with a U, and of O₂, F₂ and Cl₂, each have a shift that is fitted to measured formation enthalpies.", "The states at the Fermi level are averaged over about 0.1 eV.", "The formation energy is relative to bcc Rb, bcc Na, Mn's fitted energy and solid Br₂.", "Our list of phases has no other structure of this formula, so none was compared.", "r²SCAN+U+rVV10 can choose the wrong magnetic order, or give one to a crystal that really has none."], "caution": "Some of these results are doubtful; see the notes after them.", "values": {"formation_energy_eV_per_atom": -1.516, "energy_above_hull_meV_per_atom": 49, "band_gap_eV": 0.0, "states_at_fermi_level_per_eV_per_atom": 0.43, "unenhanced_sommerfeld_coefficient_mJ_per_K2_per_mol_of_atoms": 1.01, "density_g_per_cm3": 3.92, "volume_Å3_per_atom": 30.88, "magnetic_order": "ferromagnetic", "kind_of_order_is_decided_in_this_method": true, "net_moment_μB_per_formula_unit": 4.0, "dimensions_of_bonding": 3, "is_polar": false, "nearest_neighbours_Å": {"Mn–Br": 2.56, "Na–Br": 2.8, "Rb–Br": 3.8}, "neighbours": {"Rb": "12 Br at 3.80 Å [RbBr₁₂ cuboctahedron]", "Na": "6 Br at 2.80 Å [NaBr₆ octahedron]", "Mn": "6 Br at 2.56 Å [MnBr₆ octahedron]", "Br": "1 Mn at 2.56 Å, 1 Na at 2.80 Å and 4 Rb at 3.80 Å"}, "lowest_mixture_of_other_formulas": [{"formula": "RbMnBr3", "space_group": "Pnma", "share_of_atoms": 0.417, "formation_energy_eV_per_atom": -1.585, "structure_is_by_analogy": true}, {"formula": "NaBr", "space_group": "Fm-3m", "share_of_atoms": 0.2, "formation_energy_eV_per_atom": -1.8, "structure_is_from": "the Materials Project"}, {"formula": "RbBr3", "space_group": "Pnma", "share_of_atoms": 0.2, "formation_energy_eV_per_atom": -1.063, "structure_is_by_analogy": true}, {"formula": "Rb4MnBr6", "space_group": "R-3c", "share_of_atoms": 0.183, "formation_energy_eV_per_atom": -1.812, "structure_is_by_analogy": true}], "energy_above_that_mixture_meV_per_atom": 49}, "structure": {"cell": {"a": 10.73}, "sites": [["Rb", "8c", 0.25, 0.25, 0.25], ["Na", "4a", 0, 0, 0], ["Mn", "4b", 0.5, 0.5, 0.5], ["Br", "24e", 0.2612, 0, 0]], "relaxed_in": "r²SCAN+U+rVV10 (U = 1.7 eV on Mn)", "before_relaxation": {"source": "a calculated one from the Alexandria database", "space_group": "Fm-3m", "cell": {"a": 10.953}, "sites": [["Rb", "8c", 0.25, 0.25, 0.25], ["Na", "4a", 0, 0, 0], ["Mn", "4b", 0.5, 0.5, 0.5], ["Br", "24e", 0.2661, 0, 0]]}}, "notes_on_the_results": {"notes": ["Through its 6 Br, Na shares corners with 6 Mn. Through its 6 Br, Mn shares corners with 6 Na. That count leaves out Rb.", "The Mn ions lie on a symmetry axis and, by a rough count from the net moment, may have their d level partly filled. Uniform strains that split it led to no clearly lower state, but no run started from a Jahn–Teller distortion that alternates from ion to ion. So r²SCAN+U+rVV10 could have missed a gap that needs such a distortion, or an order of the orbitals or charges.", "Occupations of the d shells' natural orbitals, out of 1 for each spin, with U = 1.7 eV on Mn: Mn, majority 1.00 × 3, 0.88 × 2 and minority 0.16 × 2, 0.04 × 3.", "The electrons with a U may settle in several states, and this is the lowest that a search found in this cell.", "The crystal comes out as a metal with its U, which suits insulators: a U favours moments, and an order of charges or orbitals that would open a gap can be missed."]}, "run_times": {"relaxation_and_ground_state": ["The learned potential PET-OMat, first guess at the structure, which DFT may not use (10 atoms): 5 s on 4 vCPUs (Intel Xeon).", "r²SCAN+U+rVV10 single point, 27 runs (spin-polarised): from 9 s (10 atoms, 16 k-points, light settings) to 66 s (20 atoms, 25 k-points) on 4 vCPUs (Intel Xeon), summing to 11 min.", "r²SCAN+U+rVV10 single point, 7 runs (spin-polarised): from 7 s (10 atoms, 7×7×7 k-mesh) to 71 s (40 atoms, 128 k-points) on 16 vCPUs (Intel Xeon), summing to 2.8 min.", "r²SCAN+U+rVV10 search for the lowest filling of the orbitals, 3 runs (spin-polarised, light settings): from 27 s (10 atoms, 2×2×2 k-mesh) to 1.8 min (20 atoms, 4 k-points) on 4 vCPUs (Intel Xeon), summing to 3.0 min.", "r²SCAN+U+rVV10 relaxation, 4 runs (spin-polarised): from 12 s (10 atoms, 5×5×5 k-mesh, 5 steps) to 51 s (40 atoms, 49 k-points, 6 steps) on 16 vCPUs (Intel Xeon), summing to 2.0 min.", "r²SCAN+U+rVV10 single point with band energies, 2 runs (10 atoms, 8×8×8 k-mesh, spin-polarised): 14 s (bands at 12 k-points) and 21 s (bands at 47 k-points) on 16 vCPUs (Intel Xeon).", "Together these used 2.4 vCPU-hours."]}}